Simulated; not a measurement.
{"film": "amorphous In–Ga–Zn oxide (In:Ga:Zn = 3:2:1)", "defect": "one H in an oxygen vacancy", "series": "Single H atoms in oxygen vacancies in amorphous In–Ga–Zn oxide (In:Ga:Zn = 3:2:1), from site to site", "method": "Plane-wave PAW DFT in our DFT code, at the one k-point (¼, ¼, ¼) and at the film's own fixed lattice. r²SCAN found the structures, with the middle of a smooth cutoff at 330 eV in the searches and then at 540 eV. HSE06, DD-PBE0 and HISS are single points at those structures, at 510 eV. DD-PBE0 has 1/ε∞ = 0.267 of exact exchange, by the film's calculated ε∞, and HISS is a double range-separated hybrid. An even number of electrons was relaxed without spin, and then tested for a lower magnetic state in r²SCAN, but in the hybrids only at saddles with a narrow gap. \"HSE06, relaxed\" is no single point, but has each structure converged again in HSE06. At each charge DFT relaxed starting structures about the site, and for a full shell that stayed there a learned potential proposed more. The lowest form at the site was taken, which needn't be the lowest in the cell. Where hops were searched, it then settled, step by step, into any lower minimum that it reaches with its electrons kept, either over less than 0.2 eV or, if that minimum is no hop away, by a way no higher than its lowest hop. Values are for the settled form unless they say otherwise. Only forms with the H on metal were searched, and a hydroxyl beside trapped electrons may lie lower. Further electrons count as the defect's if a metal within 4.2 Å of the H has a good share of them, so their trap may be a new bond beside it. Some starts at −1 moved metals or an O by 1 to 3 Å to make room for one, and how fast such a form arises is unknown. The learned potential followed up only the first round of those starts, and only where that gave a new or lower form. A formation energy has the Fermi level at the conduction edge, counts O from ½O₂ and H from ½H₂ at rest, and has Kumagai and Oba's correction for a charge's images. A level (q/q′) is the Fermi level at which those charges tie. Levels are counted from the same method's conduction edge in the perfect cell, with its atoms at rest, so a negative one is in the gap and a positive one in the band. That edge is at Γ, from a 2×2×2 mesh. Electrons that spread over more than a quarter of the atoms are the band's, and give no value. Atoms' shares and charges, lengths and harmonic wavenumbers are r²SCAN's. A free energy adds the ideal gas and three modes for each atom that comes or goes, and no other change in the film's vibrations or edges. To see whether the glass itself had relaxed, each full shell's form was undone, with any missing O put back in the best of up to 25 holes. A form one hop away wasn't, and may include such a gain. It's the end of one of the lowest few hops, and others may end lower. In, Ga and Zn count as bonded to O within 2.65, 2.35 and 2.5 Å, and to H within 2.45, 2.2 and 2.25. A bond to O is broken or made if it passes that by 0.15 Å on both sides. Coordinates are in Å from the O, the vacant site, the H or the middle of two H.", "film's_making": "The film is modelled by 8 cubic, periodic and stoichiometric cells of 174 atoms, with no surface and no hydrogen of their own. A learned potential cooled each from a melt, at 10 K/ps from 1,900 to 700 K, at no pressure. r²SCAN relaxed the cells to zero pressure, though a cube keeps a shear stress of about 1 GPa, and aged them: it put a vacancy (neutral, and +2) or a proton at each O, or a hydride beside each metal atom, relaxed, undid that and relaxed again, and kept any form that was over 0.04 eV lower with no O–O or metal–metal bond. A wider search can still find lower ones. A sputtered or ALD film isn't made so, and its structure may differ.", "known_errors": "At 34 sites r²SCAN's search was repeated with twice the effort and another seed. Of their 60 forms, 49 kept their energy within 0.05 eV. Seven came out lower, by up to 0.4 eV (about 30% of r²SCAN's gap), and four higher, by up to 0.75. Forms in five compositions were relaxed again in cells eight times as large, in r²SCAN at the lower cutoff and with no new search. Some bare vacancies then gave their electrons to the band, and fell by 0.4 to 1.5 eV (30% of r²SCAN's gap or more), so the small cell can hold forms that a film wouldn't. They were all three neutral ones whose filled level lay within 0.3 eV of the conduction edge, three of 13 from there to 0.7, and seven of nine at +1 within 0.6, but none of 13 deeper forms. With electrons kept at the defect, 39 levels moved by 0.05 eV (root mean square; 4% of that gap), and 81 formation energies by 0.06, but 20 others, in which more than five atoms move over 0.5 Å, by 0.18 (15%). At the same structures, 16 r²SCAN levels differed in VASP by 0.04 eV, and 40 formation energies by 0.07 (root mean squares; 3 and 5% of the gap). From each method's conduction edge, 29 levels lay on average 0.57 eV higher in r²SCAN than in the RPA with G₀W₀'s edge, and 0.40 higher in HSE06 (19 and 14% of G₀W₀'s gap). DD-PBE0's and HISS's differed from the RPA's by 2 and 5% of it (root mean squares), though their gaps are 17% wider. Those tests were made before starts that rearrange the film were added at −1. With about twice the starts, that form's energy then stayed within 0.05 eV at 11 of 16 sites, fell at two, by up to 0.7 eV (about half of r²SCAN's gap), and rose at three, by up to 0.5. In cells eight times as large, 20 forms with two electrons trapped beside one H were relaxed again too. Five of the nine whose filled level lay over r²SCAN's conduction edge or within 0.3 eV of it gave them to the band, but none of 11 deeper ones. With their electrons kept, their levels moved by 0.05 eV (root mean square; 3% of r²SCAN's gap). ", "lab_check": "We found no measured thermodynamic level or formation energy of this defect in an amorphous film, so those and their trends with composition are unchecked. In crystalline ZnO, r²SCAN makes H on an O site a shallow donor, as is observed. Five of hydrogen's harmonic wavenumbers in crystalline ZnO and In₂O₃ were 5.3% from measured ones in r²SCAN (root mean square, with the stretches' anharmonicity taken out), which just misses our bar of 5%. This defect's two were 8% low and 5% high. HSE06's gap of amorphous InGaZnO₄ is 21% under measured ones, and DD-PBE0's and HISS's are 8 to 9% over.", "cell": {"atoms": "In36 Ga24 Zn12 O102", "side_Å": 13.09, "film's_density_g/cm³": 6.15}, "site": "cell 6, site 118 (GaZn3), an O that was chosen at random, apart from its cell's others", "that_O_in_the_perfect_film": {"its_metals_(and_how_many_O_each_has)": "Ga at 1.85 Å (4 O), Zn at 1.98 Å (5 O), Zn at 2.09 Å (4 O), Zn at 2.17 Å (5 O)", "Bader_charge_e": -1.31, "electron's_potential_energy_over_the_mean_at_O_eV": 0.36, "atoms_within_3.5_Å_xyz": "O 0.00 0.00 0.00; Ga 1.66 -0.30 -0.78; Zn -1.47 0.18 -1.31; Zn -0.43 -0.93 1.82; Zn 0.94 1.44 1.31; O 2.56 0.88 0.37; O -0.77 -1.77 -2.14; O -0.44 2.70 0.94; O 0.72 0.27 2.83; O 0.33 -2.61 1.34; O 1.99 -2.10 -0.98; O 1.87 0.19 -2.57; O -2.65 1.66 -0.64; In 0.07 -3.18 -0.66; O -0.83 1.05 -3.04; Ga -2.25 2.46 0.91; O -2.25 -1.51 2.19"}, "cell's_gap_eV": {"r²SCAN": 1.32, "HSE06": 2.42, "DD-PBE0": 3.28, "HISS": 3.38, "HSE06, relaxed": 2.48}, "calculated_static_permittivity_in_the_correction": 14.0, "charges": [{"charge": "+1", "starting_structures": "28", "hydrogen_is": "H on metal", "hydrogen": [{"nearest_O_Å": 2.638, "its_metals": "Ga at 1.64 Å (3 O), Zn at 1.89 Å (4 O)", "Bader_charge_e": -0.46}], "from_the_chosen_site_Å": 0.49, "film's_change": {"furthest_move": "O by 0.64 Å", "move_over_0.5_Å": "3 O", "bonds_broken": "1 In–O", "bonds_made": "2 In–O"}, "atoms_within_3.5_Å_xyz": "H 0.00 0.00 0.00; Ga 1.53 -0.46 -0.37; Zn -1.61 0.00 -1.00; Zn 0.99 1.37 1.99; O 2.40 0.60 0.90; O -0.87 -1.87 -1.69; O 0.48 -2.27 1.52; O 1.77 0.06 -2.17; O -0.50 2.40 1.43; O -0.93 0.90 -2.65; Zn -0.60 -1.24 2.69; O 1.93 -2.23 -0.76; O -2.71 1.44 -0.20; In 0.00 -3.29 -0.25; O 0.56 0.09 3.35; Ga -2.31 2.22 1.37", "H's_wavenumbers_cm⁻¹": [1580, 906, 675], "formation_energy_eV": {"r²SCAN": 2.67, "HSE06": 2.74, "DD-PBE0": 3.13, "HISS": 3.36, "HSE06, relaxed": 2.79}, "of_which_the_images'_correction_in_r²SCAN_eV": 0.07, "to_add_for_a_free_energy_eV": {"for its H, against 0.05 bar of H₂": {"100 °C": 0.31}, "note": "Those two gases can't be in equilibrium together. In H₂, water sets a far lower potential for O, which wasn't calculated."}}, {"charge": "0", "starting_structures": "5, of which 2 gave electrons to the conduction band", "hydrogen_is": "H on metal", "hydrogen": [{"nearest_O_Å": 2.36, "its_metals": "Ga at 1.57 Å (3 O), Zn at 1.95 Å (4 O)", "Bader_charge_e": -0.43}], "trapped_electrons": {"of_the_highest_filled_level": "Ga with 3 O has 20% (and gains 0.37 e), In with 4 O has 18% (and gains 0.34 e)", "closest_of_those_metals": "Ga–In at 3.04 Å, against 3.30 in the perfect film"}, "from_the_chosen_site_Å": 0.65, "film's_change": {"furthest_move": "O by 2.32 Å", "move_over_0.5_Å": "5 O and 1 Ga", "bonds_broken": "2 In–O and 2 Ga–O", "bonds_made": "4 In–O and 1 Zn–O"}, "trapped_electrons'_Kohn–Sham_level_eV": {"r²SCAN": -0.31, "HSE06": -0.88, "DD-PBE0": -1.67, "HISS": -1.47, "HSE06, relaxed": -0.87}, "formation_energy_eV": {"r²SCAN": 4.7, "HSE06": 4.79, "DD-PBE0": 4.83, "HISS": 5.26, "HSE06, relaxed": 4.8}}, {"charge": "−1", "starting_structures": "74, of which 54 gave electrons to the conduction band and 2 went to another place or bonding", "hydrogen_is": "H on metal", "hydrogen": [{"nearest_O_Å": 2.425, "its_metals": "Ga at 1.57 Å (3 O), Zn at 1.88 Å (4 O)", "Bader_charge_e": -0.43}], "trapped_electrons": {"of_the_highest_filled_level": "Ga with 3 O has 22% (and gains 0.75 e), Zn with 3 O has 18% (and gains 0.45 e)", "closest_of_those_metals": "Ga–Zn at 2.39 Å, against 3.16 in the perfect film"}, "from_the_chosen_site_Å": 0.69, "film's_change": {"furthest_move": "O by 3.38 Å", "move_over_0.5_Å": "5 O, 2 Ga and 1 Zn", "bonds_broken": "1 In–O, 2 Ga–O and 2 Zn–O", "bonds_made": "4 In–O, 2 Ga–O and 2 Zn–O"}, "atoms_within_3.5_Å_xyz": "H 0.00 0.00 0.00; Ga 1.49 -0.45 -0.23; Zn -1.70 -0.24 -0.78; O -2.05 -0.32 1.26; O 2.32 0.65 1.03; O 1.78 0.04 -2.03; O -0.98 -1.99 -1.57; O -0.49 2.01 1.79; O -1.08 0.76 -2.45; Zn 0.99 1.04 2.49; O 0.34 -2.28 1.78; O 1.81 -2.26 -0.54; Zn -0.96 -1.19 2.68; Ga -2.23 1.51 1.57; In -0.10 -3.33 -0.07; In -0.10 -0.99 -3.25", "H's_wavenumbers_cm⁻¹": [1908, 858, 613], "trapped_electrons'_Kohn–Sham_level_eV": {"r²SCAN": -0.66, "HSE06": -1.33, "DD-PBE0": -2.13, "HISS": -1.94, "HSE06, relaxed": -1.35}, "formation_energy_eV": {"r²SCAN": 4.6, "HSE06": 4.59, "DD-PBE0": 4.29, "HISS": 4.88, "HSE06, relaxed": 4.55}, "of_which_the_images'_correction_in_r²SCAN_eV": 0.1, "to_add_for_a_free_energy_eV": {"note": "Those two gases can't be in equilibrium together. In H₂, water sets a far lower potential for O, which wasn't calculated."}}], "level_(+1/−1)_from_the_conduction_edge_eV": {"r²SCAN": 0.96, "HSE06": 0.93, "DD-PBE0": 0.58, "HISS": 0.76, "HSE06, relaxed": 0.88}, "stable_charge_at_the_conduction_edge,_before_any_hop": {"r²SCAN": "+1", "HSE06": "+1", "DD-PBE0": "+1", "HISS": "+1", "HSE06, relaxed": "+1"}, "those_methods_agree_on_it": true, "formation_energy_of_this_site's_vacancy_with_no_H,_before_any_settling_elsewhere,_by_charge_eV": {"+2": {"r²SCAN": 2.72, "HSE06": 2.94, "DD-PBE0": 3.71, "HISS": 4.04, "HSE06, relaxed": 3.08}, "0": {"r²SCAN": 4.02, "HSE06": 3.93, "DD-PBE0": 3.99, "HISS": 4.41, "HSE06, relaxed": 3.95}}, "energy_of_filling_it_from_H₂,_for_each_H,_with_electrons_at_the_conduction_edge_eV": {"from charge 0 to +1": {"r²SCAN": -1.35, "HSE06": -1.19, "DD-PBE0": -0.86, "HISS": -1.05, "HSE06, relaxed": -1.16}, "from charge +2 to +1": {"r²SCAN": -0.05, "HSE06": -0.2, "DD-PBE0": -0.59, "HISS": -0.68, "HSE06, relaxed": -0.29}}, "repeats": [{"method": "Exact exchange with RPA correlation in our DFT code, on r²SCAN's orbitals, with a screening cutoff of 200 eV and at the same k-point and structures. The program warns of so coarse a mesh, but in one InGaZnO₄ cell a 2×2×2 one moved a level and two barriers by under 0.01 eV (about 1% of a barrier). The gap and the edge are G₀W₀'s, on r²SCAN, with a 2×2×2 mesh and a screening cutoff of 100 eV, and the images' correction is r²SCAN's.", "cell's_gap_eV": 2.74, "level_(+1/−1)_from_the_conduction_edge_eV": 0.6}], "notes": ["At charge 0, in r²SCAN, the highest filled level lies over the conduction edge or within 0.6 eV of it, so in a larger cell the band may take its electrons.", "At charge 0, the program warns of unconfirmed_state in HSE06, DD-PBE0, HISS and relaxed HSE06."], "note_on_the_runs": "A run of rough relaxations has up to four, with the time of all and the steps of the longest.", "run_times": ["rough r²SCAN relaxations of a search, in our DFT code, 14 runs (174 atoms): 59 to 576 s each on 8 vCPUs (AMD EPYC).", "relaxations with a learned potential, and not DFT, 2 runs (174 atoms): 5 to 8 s each on one shared H100.", "rough r²SCAN relaxations of a search, in our DFT code, 28 runs (174 atoms): 144 to 4,110 s each on 4 vCPUs (AMD EPYC, Intel Xeon).", "r²SCAN relaxation and single point, in our DFT code, 6 runs (174 atoms): 154 to 654 s each on 8 vCPUs (AMD EPYC, Intel Xeon).", "single points in HSE06, DD-PBE0, HISS, with the search for lower states, in our DFT code (174 atoms): 877 s on 16 vCPUs (AMD EPYC).", "HSE06 relaxation and single point, in our DFT code (174 atoms): 784 s on 16 vCPUs (Intel Xeon).", "r²SCAN force constants by finite differences, in our DFT code, 3 runs (174 atoms): 151 to 193 s each on 8 vCPUs (AMD EPYC).", "single points in HSE06, DD-PBE0, HISS, with the search for lower states, in our DFT code, 2 runs (174 atoms): 47 to 191 s each on one H100.", "HSE06 relaxation and single point, in our DFT code, 2 runs (174 atoms): 36 to 77 s each on one H100.", "the molecule O₂ in each method, in our DFT code (2 atoms): 291 s on 8 vCPUs (AMD EPYC).", "the molecule H₂ in each method, in our DFT code (2 atoms): 179 s on 8 vCPUs (AMD EPYC).", "single point with r²SCAN, then GW, in our DFT code (174 atoms): 44 s on one H100.", "single point with r²SCAN, then the RPA, in our DFT code, 2 runs (174 atoms): 101 to 106 s each on one H100.", "single points in HSE06, DD-PBE0, HISS, with the search for lower states, in our DFT code (174 atoms): 38 s on one H200.", "HSE06 relaxation and single point, in our DFT code (174 atoms): 22 s on one H200.", "single points in r²SCAN, HSE06, DD-PBE0, HISS, with the search for lower states, in our DFT code (174 atoms): 124 s on one H200.", "single points in HSE06, with the search for lower states, in our DFT code (174 atoms): 36 s on one H200."]}